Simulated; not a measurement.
{"formula": "CsLaCuCl6", "space_group": "C2", "property": "magnetic ground state among collinear orders", "method": {"name": "r²SCAN+rVV10", "program": "dft", "known_error": "On insulators without a U in our tests, it told rightly whether a magnet has a net moment or is an antiferromagnet in 124 of 135, missed measured ordered moments by 0.4 μB on average, and gave an order to 9 of 22 that really have none. Its competing phases and elements may have used any of our builds. Put on one zero, their energies agreed within 0.13 meV per atom in nine of ten, but about one magnetic run in fifty ended in another state."}, "notes": ["The moments are spins alone, and a site's is that within a sphere whose radius is about 0.4 of its atom's shortest bond.", "A label such as Cl1 counts that element's sites, in the structure's order.", "Without a U, the gap in r²SCAN+rVV10 of a compound with moments on an open d shell can be several times too narrow."], "caution": "Some of these results are doubtful; see the notes after them.", "values": {"magnetic_order": "antiferromagnetic", "kind_of_order_is_decided_in_this_method": false, "net_moment_μB_per_formula_unit": 0.0, "site_moments_μB": {"Cu": [0.58, -0.58], "Cl1": [0.09, -0.09], "Cl2": [0.08, -0.08]}, "list_of_orders": [{"order": "the ground state's order (spins opposed in half of the Cu–Cu pairs at 6.34 Å and none at 7.99 Å)", "energy_meV_per_magnetic_atom": -0.4}, {"order": "spins opposed in none of the Cu–Cu pairs at 6.34 Å and all at 7.99 Å", "energy_meV_per_magnetic_atom": -0.2}, {"order": "spins opposed in half of the Cu–Cu pairs at 6.34 Å and all at 7.99 Å", "energy_meV_per_magnetic_atom": -0.2}, {"order": "spins opposed in all of the Cu–Cu pairs at 6.34 Å and all at 7.99 Å", "energy_meV_per_magnetic_atom": 0.0}, {"order": "parallel spins", "energy_meV_per_magnetic_atom": 0}]}, "structure": {"cell": {"a": 7.122, "b": 10.483, "c": 7.99, "beta": 98.57}, "sites": [["Cs", "2a", 0, 0, 0], ["La", "2b", 0, 0.6495, 0.5], ["Cu", "2b", 0, 0.2708, 0.5], ["Cl", "4c", 0.1664, 0.4228, 0.6625], ["Cl", "4c", 0.1744, 0.1181, 0.6581], ["Cl", "4c", 0.2246, 0.7653, 0.76]], "relaxed_in": "r²SCAN+rVV10", "starting_structure": "a calculated one from the Alexandria database"}, "ground_state": {"method": "r²SCAN+rVV10", "program": "dft", "energy_above_hull_meV_per_atom": 109}, "notes_on_the_results": {"notes": ["By their coarse meshes of k-points, the list's energies can be several meV off.", "The lowest orders that were compared lie within 1 meV per magnetic atom of each other, so in this method the crystal would order only below about 10 K, if at all, unless other pairs of spins couple more strongly.", "The crystal's relaxation moved far from the starting structure.", "The magnetic order is undecided, since the lowest states are too close to rank with confidence. One of them has a net moment of 1.0 μB per formula unit, and the values are for another. Spins are opposed in half of the Cu–Cu pairs at 6.34 Å and in all at 7.12 Å. The spins form alternating (110) layers, 5.8 Å apart. With its spins parallel, the net moment is 1.00 μB per formula unit, which counts the spin outside the spheres too.", "This is the lowest state found from seven collinear starts. The list's distances and energies, per Cu, are from rougher runs with fewer k-points, on the structure relaxed from parallel spins. With the full k-points, and relaxed only where that promised a gain, this state lies 0.4 meV per Cu below parallel spins. Relaxing this order promised next to no gain, so its structure is the one to which the parallel start relaxed. The gap depends on the order: in r²SCAN+rVV10 and on the same k-points, another state, with a net moment of 1.0 μB per formula unit, has a gap that is 0.12 eV narrower. The list leaves out further states, from +0.2 up."]}}